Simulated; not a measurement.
{"formula": "Fe6GaAl5", "space_group": "Cmmm", "property": "magnetic ground state among collinear orders", "method": {"name": "r²SCAN", "program": "dft", "known_error": "On metals of V to Ni other than oxides and halides in our tests, it told rightly whether a magnet has a net moment or is an antiferromagnet in 82 of 96, made strong magnets' net moments 14% too large on average, and gave moments to 13 of 22 that have no magnetic order. Its competing phases and elements may have used one too. Put on one zero, their energies agreed within 0.13 meV per atom in nine of ten, but about one magnetic run in fifty ended in another state."}, "notes": ["The moments are spins alone, and a site's is that within a sphere whose radius is about 0.4 of its atom's shortest bond.", "A label such as Fe1 counts that element's sites, in the structure's order.", "r²SCAN can give a metal moments that are too large, or that the real one lacks, and can choose the wrong order."], "caution": "Some of these results are doubtful; see the notes after them.", "values": {"magnetic_order": "antiferromagnetic", "kind_of_order_is_decided_in_this_method": true, "net_moment_μB_per_formula_unit": 0.0, "site_moments_μB": {"Fe1": [2.49, -2.49], "Fe2": [2.49, -2.49]}, "list_of_orders": [{"order": "the ground state's order (spins opposed in none of the Fe2–Fe2 pairs at 2.61 Å, none of the Fe1–Fe2 pairs at 2.62 Å, none of the Fe1–Fe1 pairs at 3.70 Å, none of the Fe2–Fe2 pairs at 3.71 Å, all of the Fe1–Fe1 pairs at 3.72 Å and all of the Fe2–Fe2 pairs at 3.73 Å)", "energy_meV_per_magnetic_atom": -127}, {"order": "spins opposed in none of the Fe2–Fe2 pairs at 2.61 Å, none of the Fe1–Fe2 pairs at 2.62 Å, none of the Fe1–Fe1 pairs at 3.70 Å, none of the Fe2–Fe2 pairs at 3.71 Å, all of the Fe1–Fe1 pairs at 3.72 Å and half of the Fe2–Fe2 pairs at 3.73 Å", "energy_meV_per_magnetic_atom": -61}, {"order": "spins opposed in none of the Fe2–Fe2 pairs at 2.61 Å, none of the Fe1–Fe2 pairs at 2.62 Å, none of the Fe1–Fe1 pairs at 3.70 Å, none of the Fe2–Fe2 pairs at 3.71 Å, none of the Fe1–Fe1 pairs at 3.72 Å and half of the Fe2–Fe2 pairs at 3.73 Å", "energy_meV_per_magnetic_atom": -59}, {"order": "parallel spins", "energy_meV_per_magnetic_atom": 0}, {"order": "spins opposed in all of the Fe2–Fe2 pairs at 2.61 Å, none of the Fe1–Fe2 pairs at 2.62 Å, none of the Fe1–Fe1 pairs at 3.70 Å, none of the Fe2–Fe2 pairs at 3.71 Å, none of the Fe1–Fe1 pairs at 3.72 Å and none of the Fe2–Fe2 pairs at 3.73 Å", "energy_meV_per_magnetic_atom": 63}]}, "structure": {"cell": {"a": 3.703, "b": 11.1, "c": 7.463}, "sites": [["Fe", "4k", 0, 0, 0.2507], ["Fe", "8n", 0, 0.3328, 0.2502], ["Ga", "2b", 0.5, 0, 0], ["Al", "2c", 0.5, 0, 0.5], ["Al", "4i", 0, 0.1657, 0], ["Al", "4j", 0, 0.1664, 0.5]], "relaxed_in": "r²SCAN", "starting_structure": "a calculated one from the Alexandria database"}, "ground_state": {"method": "r²SCAN", "program": "dft", "energy_above_hull_meV_per_atom": 0}, "notes_on_the_results": {"notes": ["By their coarse meshes of k-points, the list's energies can be several meV off.", "The crystal's relaxation moved far from the starting structure.", "Spins are parallel out to 3.71 Å, and opposed in all of the Fe1–Fe1 pairs at 3.72 Å and in all of the Fe2–Fe2 pairs at 3.73 Å. The spins form alternating (001) layers, 3.7 Å apart.", "This is the lowest state found from 52 collinear starts. The list's distances and energies, per Fe, are from rougher runs with fewer k-points, on one structure close to the final one. With the two compared states relaxed and with the full k-points, this state lies 121 meV per Fe below parallel spins. The list leaves out further states, from +51 up."]}}